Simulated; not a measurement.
{"formula": "FeGe", "space_group": "P2_13", "property": "relaxed structure and ground state", "method": {"name": "r²SCAN", "program": "VASP 6.6.1", "in_general": "The crystal is relaxed with density functional theory in VASP, a plane-wave PAW code, using r²SCAN, a meta-GGA functional, with spin. DFT starts from a learned potential's guess (PET-MAD or PET-OMat) where that lies near the starting structure, and from the starting structure too where the guess goes far. A few collinear magnetic orders are tried wherever a moment survives, and the relaxation keeps the starting symmetry unless such an order lowers it. All this is at 0 K, for perfectly ordered crystals, without zero-point energy, spin–orbit coupling, a Hubbard U or long-range dispersion forces. VASP gives the energies, forces and stresses, and our own optimiser moves the atoms and the cell, with the stress corrected for the finite cutoff.", "caveats": ["In our tests r²SCAN made most magnetic metals' net moments too large, a few by over half. A weak moment can be several times too large, and even a large one may not be real.", "r²SCAN puts the magnetic metals Cr, Fe and Co too low in energy beside many of their compounds, so one that has been made can seem unstable, most of all where that element is among its competing phases. In our tests, the formation energies of CoSb, Co₂P, Zr₂Co, HfCo₂, FeGe, FeSi and Cr₃Si lay about 0.1 to 0.2 eV per atom above measured ones, but those of Pt's alloys with Cr or Fe (CrPt₃, FePt, FePt₃ and Fe₃Pt) lay about as far below."]}, "notes": ["r²SCAN puts the magnetic metals Cr, Fe and Co too low in energy beside many of their compounds, so one that has been made can seem unstable, most of all where that element is among its competing phases. In our tests, the formation energies of CoSb, Co₂P, Zr₂Co, HfCo₂, FeGe, FeSi and Cr₃Si lay about 0.1 to 0.2 eV per atom above measured ones, but those of Pt's alloys with Cr or Fe (CrPt₃, FePt, FePt₃ and Fe₃Pt) lay about as far below.", "In our tests r²SCAN made most magnetic metals' net moments too large, a few by over half. A weak moment can be several times too large, and even a large one may not be real."], "structure": {"cell": {"a": 4.724}, "sites": [["Fe", "4a", 0.1144, 0.1144, 0.1144], ["Ge", "4a", 0.4074, 0.4074, 0.4074]], "relaxed_in": "r²SCAN", "starting_structure": "a measured one from the Crystallography Open Database", "before_relaxation": {"space_group": "P2_13", "cell": {"a": 4.689}, "sites": [["Fe", "4a", 0.115, 0.115, 0.115], ["Ge", "4a", 0.408, 0.408, 0.408]]}}, "values": {"volume_Å3_per_atom": 13.17, "density_g_per_cm3": 8.1, "formation_energy_eV_per_atom": 0.112, "cohesive_energy_eV_per_atom": 4.15, "band_gap_eV": 0.0, "magnetic_order": "antiferromagnetic", "net_spin_moment_μB_per_formula_unit": 0.0, "largest_atomic_spin_moment_μB": 2.27}, "measured": ["Measured at an unlisted temperature: a = 4.689 Å (Lebech et al., Journal of Physics: Condensed Matter 1, 6105, 1989; COD 1524803). The relaxed volume is 2.3% larger. In the measured cell, the relaxed fractional coordinates put every atom within 0.01 Å of its measured place."], "notes_on_the_results": {"notes": ["Relaxed FeGe: space group P2_13, 8 atoms in the primitive cell, 13.17 Å³ per atom, 8.10 g/cm³", "Neighbours: Fe has 7 Ge (1 at 2.40, 3 at 2.46 and 3 at 2.65 Å) and 6 Fe at 2.90 Å. Ge has 7 Fe (1 at 2.40, 3 at 2.46 and 3 at 2.65 Å). The shortest Ge–Ge distance is 2.92 Å.", "Formation energy: 0.112 eV per atom, from ferromagnetic bcc Fe (space group Im-3m) and Ge (space group Fd-3m).", "Magnetism: antiferromagnetic, with no net moment. Spins are opposed in 2/3 of the Fe–Fe pairs at 2.90 Å. The spins form alternating (100) layers, 1.1 to 1.3 Å apart. The moments within atomic spheres, whose radii are about 0.4 of each atom's shortest bond and so grow with it, are Fe ±2.27 μB.", "This is the lowest state found from 15 collinear starts. On the structure relaxed from parallel spins, rougher runs with fewer k-points give the states these energies in meV per Fe, by the share of Fe–Fe pairs that are opposed: parallel, 0; 1/3 at 2.89 Å, 2/3 at 4.32 Å and 1/3 at 4.51 Å, +9.4; 1/3 at 2.89 Å, 1/3 at 4.32 Å and 2/3 at 4.51 Å, +13.5; this order (2/3 at 2.89 Å, 2/3 at 4.32 Å and 2/3 at 4.51 Å), +14.9. With each relaxed and with the full k-points, this state lies 17.2 meV per Fe below parallel spins. The list leaves out further states, from +21 up.", "This order strains the crystal by up to 1.7% and shifts atoms by up to 0.09 Å, which is averaged out in the structure above.", "Band gap (r²SCAN): none, so it is a metal. The density of states at the Fermi level, averaged over about 0.1 eV, is 0.30 per eV per atom."]}, "run_times": {"this_calculation": ["VASP, r²SCAN single point, 8 runs (8 atoms): from 81 s (54 k-points, spin-polarised, light settings) to 7.4 min (250 k-points, spin-polarised, light settings) on 4 vCPUs, summing to 30 min.", "VASP, r²SCAN single point, 15 runs (spin-polarised): from 2.9 min (8 atoms, 250 k-points, light settings) to 39 min (16 atoms, 5×5×5 k-mesh, light settings) on 16 vCPUs, summing to 4.0 h.", "The learned potential PET-OMat, finite-difference Hessian to precondition DFT's relaxation, 4 runs: from 7 s (8 atoms) to 10 s (16 atoms) on 4 vCPUs (Intel Xeon), summing to 36 s.", "VASP, r²SCAN relaxation, 2 runs (8 atoms, 250 k-points, spin-polarised, 4 steps): 6.6 to 12 min each on 16 vCPUs.", "VASP, r²SCAN relaxation, 2 runs (16 atoms, spin-polarised, 5 steps): 33 min (120 k-points) and 43 min (100 k-points) on 32 vCPUs.", "VASP, r²SCAN single point with band energies (8 atoms, 432 k-points, bands at 1,466 k-points, spin-polarised): 79 min on 16 vCPUs (Intel Xeon).", "Together these used 133 vCPU-hours."]}}